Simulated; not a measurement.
{"formula": "Bi3InS6", "space_group": "Cmc2_1", "property": "large polarons", "method": {"name": "r²SCAN+rVV10, by Fröhlich's model and Feynman's solution of it, from the band masses, the Born charges and the vibrations at Γ, with the response to a field in r²SCAN", "program": "dft", "known_error": "In our tests on six simple semiconductors and halides, the electrons' coupling lay within 20% of the value that follows from measurements in five (listed by Devreese, arXiv:cond-mat/0004497) and was half of it in CuCl (whose measured phonon we took from memory), and holes, edges of d or f bands and compounds of Pb, Bi or Po weren't tested."}, "notes": ["Spin–orbit coupling is left out. Where an edge is made of the levels of Bi or In, other than s levels, it can change that carrier's mass severalfold, and the other values change with the mass.", "Masses are in electron masses, at the polar phonons' energy from each band edge, and α is the Fröhlich coupling. The model leaves out short-range forces, which can trap a carrier whatever its α.", "Here k is in the reciprocal vectors of the cell that is given.", "The remaining notes are on the crystal's structure and ground state.", "Without spin–orbit coupling, the gap in r²SCAN+rVV10 of a compound of Pb, Bi or Po can be far wider than the real one, as it is in PbTe and Bi₂Te₃.", "With spin–orbit coupling a gap in r²SCAN+rVV10 is usually too narrow, so it needn't be nearer the real one than the gap without."], "structure": {"cell": {"a": 11.064, "b": 13.673, "c": 6.662}, "sites": [["Bi", "4a", 0, 0.0997, 0], ["Bi", "8b", 0.1879, 0.3968, 0.0693], ["In", "4a", 0, 0.3024, 0.6058], ["S", "4a", 0, 0.2775, 0.2459], ["S", "4a", 0, 0.4632, 0.7747], ["S", "8b", 0.1617, 0.03, 0.2828], ["S", "8b", 0.1707, 0.2299, 0.7981]], "relaxed_in": "r²SCAN+rVV10", "starting_structure": "a calculated one from the Alexandria database"}, "values": {"electron_frohlich_coupling": 1.66, "electron_polaron_binding_meV": 41, "electron_polaron_mass_m_e": 0.87, "hole_frohlich_coupling": null, "hole_polaron_binding_meV": null, "hole_polaron_mass_m_e": null, "mean_longitudinal_polar_phonon_meV": 24}, "ground_state": {"method": "r²SCAN+rVV10", "program": "dft", "energy_above_hull_meV_per_atom": 61, "magnetic_order": "none"}, "notes_on_the_results": {"notes": ["ε∞ is 11.20 and ε₀ is 88.8, and 1/ε∞ − 1/ε₀, as a mean over directions, is 0.0775. The longitudinal polar modes that screen most lie between 10 and 39 meV. One mean stands for them only roughly.", "Electrons, at a point near k = (0, 0, 0.33): the conductivity mass is 0.62, and α uses ⟨√m⟩² = 0.75. Summed over the polar modes, α is 1.66, and with a mean phonon of 24 meV the length √(ħ/2mω) is 14.4 Å. The polaron is bound by 41.2 meV, and its mass is 0.87. Another valley at the zone-boundary point k = (0, 1, 0), 0.10 eV further from the gap, is left out.", "Holes, at a point near k = (0.44, 0.5, 0.4): the conductivity mass is 1.7, and α uses ⟨√m⟩² = 2.9. Summed over the polar modes, α is 3.24, and with a mean phonon of 24 meV the length √(ħ/2mω) is 7.4 Å. The polaron is bound by 82.2 meV, and its mass is 4.3. With the band's anisotropy, the coupling adds to the polaron's mass, to first order, as α = 4.16 would in a round band. By direction and band, the masses run from about 1.3 to 11 or more, so one mass stands for them only roughly. The conductivity mass and the polaron's mass are unsure, since they depend on how the band is interpolated and averaged between the calculated directions. The band is no ellipsoid, and by a rough estimate its warping could change the polaron's mass by over a fifth. None of these numbers for the holes counts as a value, since in r²SCAN+rVV10 another valley at a point near k = (0, 0.41, 0), or a flat stretch of the band, lies within 0.05 eV of their edge, and the model leaves that out.", "Each band within 0.12 eV of an edge is calculated out to 0.4 Å⁻¹ from it, and interpolated smoothly between the calculated directions. The conductivity mass is from the carriers' mean squared speed in those bands, by Boltzmann's weights. Their kT is set to two fifths of the phonons' energy, so that a parabolic band's current would be carried at that energy.", "For the coupling and the range of masses, a band is taken as a parabola in each direction, which understates α and the polaron's mass where it flattens further out. Where it doesn't reach the phonons' energy, the parabola is fitted where it comes nearest to that, and is rough. In the coupling, a split-off band counts by its Boltzmann factor at 300 K, or is left out if it's over 0.04 eV away and flat in some direction. A polaron's mass is the conductivity mass times the factor that Feynman's whole solution gives for the ellipsoid that best fits its band."]}, "run_times": {"this_property": ["r²SCAN+rVV10 finite-difference Γ-point phonons with their ground state (20 atoms, 32 k-points): 3.7 min on 16 vCPUs (Intel Xeon).", "r²SCAN DFPT permittivity and Born charges with their ground state (20 atoms, 32 k-points, further k-points of its own for the field's response): 59 s on 16 vCPUs (AMD EPYC).", "r²SCAN+rVV10 single point with band energies, 4 runs (20 atoms, 16 k-points): from 14 s (bands at 22 k-points) to 93 s (bands at 393 k-points) on 16 vCPUs (Intel Xeon), summing to 2.9 min.", "r²SCAN+rVV10 single point with band energies, 4 runs (20 atoms, 16 k-points): from 10 s to 13 s (both of those: bands at 4 k-points) on 4 vCPUs (Intel Xeon), summing to 44 s.", "Together these used 2.1 vCPU-hours."]}}